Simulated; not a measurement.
{"fragment": "SiH3", "formula": "SiH3", "covered_by": "Cl*, 14 in the cell, or 8.9 a nm²", "face": "IrSi(011)", "about": "Part of a network of reactions for the thermal atomic layer deposition of IrSi on itself. The slab was cut from the crystal at rev-vdW-DF2's lattice (a = 5.556, b = 3.295, c = 6.265 Å), and is 7.4 Å thick, with its lowest 50% of atoms held and Si outermost. In rev-vdW-DF2 it had the lowest surface energy, by only 1 to 3%, of 38 endings of 9 low-index faces that aren't polar, each in its smallest cell, at chemical potentials midway between those of the film's equilibria with its two neighbouring solids. In rev-vdW-DF2's tests of this slab with Cl, CO and an adatom, a finer k-mesh than the energies' moved an energy of adsorption by up to 0.03 eV (1.6%), and more held layers by 0.07 eV (4.1%), where the percentages are of those energies' mean size.", "method": "Plane-wave PAW DFT in our DFT code. rev-vdW-DF2 made the structures and vibrations, from starts that learned potentials proposed, and r²SCAN+rVV10, optB88-vdW and RPBE are single points on those structures. optB88-vdW is close kin to rev-vdW-DF2, so their agreement shows little. RPBE has no dispersion, so it binds large fragments too weakly, to the slab and to each other. A star marks what is adsorbed. Energies are electronic, with no zero-point energy unless they say so. PET-MAD ran with D3 dispersion. The slab is Ir48Si48, with its lowest 48 atoms held, in a cell of 1.57 nm² by 22.5 Å, with a dipole correction. Its k-mesh is 2×2 shifted for structures and 2×2 shifted for energies, which are extrapolated from a Gaussian smearing of 0.2 eV. Each energy had a search for lower electronic states. rev-vdW-DF2's also tested for a magnet, and the other methods have spin only where it found one. In a bond or a structure the slab's atoms are marked (s) and the layer's (l), and z is from the slab's highest atom under the layer alone. Atoms count as bonded within 1.22 times the sum of their covalent radii plus 0.1 Å, and hollows of different stacking aren't told apart. Wavenumbers are with the slab held still, so by the reduced mass the stretch of a bond to one of its atoms is too low, by up to about half where that atom is much the lighter. The layer is held still too, so the stretch of a heavy atom's bond to one of its light atoms can be several times too low. The layer's copies are spectators, and whatever the equation names is added to them. Every structure has that same count, which stay whole on the slab but are arranged anew, and its energy is taken against the layer alone, as its own search arranged it, which needn't be the lowest way. What is added can squeeze the spectators into the rest of a small cell, which can cost more than on a wide face at this coverage. Only a metal atom that is added, bare or in a complex, may bond to spectators, and not if one of its ligands is their like. Any other bond to one counts as another species, and so as another step. Whether such a layer would form, or last at a process's temperature, isn't tested here.", "the_layer_alone_in_rev-vdW-DF2": {"copies_by_their_bonds": {"Cl to 1 Si": 8, "Cl to 2 Ir": 6}}, "known_errors": ["Against 9 binding energies of H, O and small molecules on Ru, Rh and Ir, derived from measurements, the mean absolute error was 0.33 eV (29% of the mean size) in rev-vdW-DF2, 0.49 (43%) in r²SCAN+rVV10, 0.33 (29%) in optB88-vdW and 0.29 (25%) in RPBE. In rev-vdW-DF2, all of them were too strong. RPBE's error is mostly that of NH₃ and two alkanes, which it binds too weakly or not at all. In rev-vdW-DF2, 7 differences between them of over 0.2 eV (0.61 on average) were 25% off, and 100% had the right sign. So rev-vdW-DF2 missed our pass mark (0.2 eV and 25%, with differences under 50% off and 85% right in sign). Trends between faces are barely tested. No measured case had a halogen, a precursor or a large ligand, or was on Mo or a compound.", "That check is of clean faces. Among spectators only two values were checked, water's binding among O on Ru and CO's barrier to burning among O on Rh (with 0.44 of a layer, against the measured 0.5), and the mean absolute error was 0.18 eV (20% of the mean size) in rev-vdW-DF2, 0.33 (37%) in r²SCAN+rVV10, 0.18 (21%) in optB88-vdW and 0.27 (30%) in RPBE. These are too few for a pass.", "A lower arrangement may exist. A fragment that is no step's reactant has seldom had such a start.", "Of 161 random states and tops on covered faces, a search twice as long from another seed found one lower by over 0.1 eV for 29 (18%), by 1.12 eV at most, and only a higher one for 25. It found one for 1 of the 2 that had none.", "In 14 random cases with no spin in the narrower cells, VASP's r²SCAN+rVV10 gave the saddles' heights over their two ends within 0.008 eV of this program's on average (1.0% of their mean size), and 0.04 eV at worst."], "search": "The learned potential PET-MAD relaxed 64 starts, and then 32 changes to the lowest. Some were set aside, as it bonded to a spectator (17 starts); a spectator rose out of contact with the slab (1 start). Another learned potential relaxed the lowest again. DFT relaxed 4 of the proposed structures.", "reaction": "SiH4(g) → SiH3* + 0.5 H2(g)", "its_energy_eV": {"covered": {"rev-vdW-DF2": -1.2, "r²SCAN+rVV10": -1.46, "optB88-vdW": -0.96, "RPBE": -0.2, "range": "1.26 eV, 132% of their mean size (0.50 eV without RPBE)", "signs": "agree"}, "clean": {"rev-vdW-DF2": -1.43, "r²SCAN+rVV10": -1.68, "optB88-vdW": -1.28, "RPBE": -0.9}}, "rise_from_the_clean_face_eV": {"rev-vdW-DF2": 0.22, "r²SCAN+rVV10": 0.22, "optB88-vdW": 0.32, "RPBE": 0.7, "range": "0.48 eV, 132% of their mean size (0.10 eV without RPBE)", "signs": "agree"}, "in_rev-vdW-DF2": {"bonded": "Si to 2 Ir; H to 1 Ir", "bonded_on_the_clean_face": "Si to 2 Ir; H to 1 Ir", "bonds_to_the_slab_Å": {"Si1–Ir(s)": [2.37, 2.47], "H2–Ir(s)": [1.67]}, "own_bonds_Å": {"Si1–H2": 1.9, "Si1–H3": 1.48, "Si1–H4": 1.49}, "bader_charge_e": 0.74, "bader_charges_e": {"Si1": 2.16, "H2": -0.18, "H3": -0.6, "H4": -0.63}, "work_function_eV": {"the_layer_alone": 5.97, "with_it": 5.87}, "wavenumbers_cm-1": "151 231 341 446 513 551 735 817 923 1900 2132 2202", "to_the_nearest_spectators_Å": ["H2–Cl(l) 2.63", "H2–Cl(l) 2.97", "Si1–Cl(l) 3.08"], "structure_Å": "Si1 0.00 0.00 0.96; H2 0.48 -1.83 0.83; H3 -0.60 -0.51 2.22; H4 0.97 1.08 1.29; Ir(s) -1.09 0.35 -1.11; Ir(s) 1.00 -1.51 -0.72; Cl(l) 1.56 -3.87 2.09; Cl(l) -1.84 -3.67 1.00; Cl(l) -1.61 2.42 1.96"}, "doubts": ["Some of these results are doubtful; see the notes after them."], "notes_on_the_results": {"doubts": ["In rev-vdW-DF2 2 of 5 starts of SiH3* on the clean face didn't stay as they were. The lowest of those became SiH2* + H*, 0.30 eV below the given state, which may be short-lived."]}, "run_times": ["a search for a fragment's layers with the learned potential PET-MAD (120 atoms): 4,595 s on 16 vCPUs (AMD EPYC).", "anneals by molecular dynamics, and relaxations with a learned potential, and not DFT (110 atoms): 106 s on one shared H100.", "relaxations with a learned potential, and not DFT, 2 runs (110 to 114 atoms): 1 s each on one shared H100.", "rev-vdW-DF2 relaxation of a slab in our DFT code, 9 runs (110 to 114 atoms): 121 to 226 s each on 16 vCPUs (AMD EPYC, Intel Xeon).", "rev-vdW-DF2 single point on a slab in our DFT code, with a search for lower electronic states, 3 runs (110 to 114 atoms): 52 to 333 s each on 16 vCPUs (AMD EPYC).", "a search for a fragment's poses with the learned potential PET-MAD (100 atoms): 189 s on 16 vCPUs (AMD EPYC).", "a search for a fragment's poses among spectators with the learned potential PET-MAD (114 atoms): 333 s on 16 vCPUs (Intel Xeon).", "r²SCAN+rVV10 single point on a slab in our DFT code, with a search for lower electronic states, 2 runs (110 to 114 atoms): 179 to 192 s each on 16 vCPUs (AMD EPYC).", "optB88-vdW single point on a slab in our DFT code, with a search for lower electronic states, 2 runs (110 to 114 atoms): 36 to 52 s each on 16 vCPUs (AMD EPYC).", "RPBE single point on a slab in our DFT code, with a search for lower electronic states, 2 runs (110 to 114 atoms): 27 to 66 s each on 16 vCPUs (AMD EPYC, Intel Xeon).", "rev-vdW-DF2 force constants of an adsorbate by finite differences in our DFT code (114 atoms): 542 s on 16 vCPUs (Intel Xeon)."]}